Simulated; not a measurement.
{"material": "HfO2, as a (111) film at 0% biaxial strain", "wanted": "its permittivity, stiffness and piezoelectric constants", "series": ["Fluorite oxides, in a cell of 32 formula units, as a (111) film at 0% strain: the host changes", "HfO2, in a cell of 32 formula units, as a film at 0% strain: the film's plane changes", "HfO2, in a cell of 32 formula units, as a (111) film: the strain changes"], "method": "Plane-wave PAW DFT in our DFT code, at 0 K, in a neutral periodic cell of 32 formula units, Hf32O64, with a smooth cutoff centred at 570 eV (510 in HSE06). Structures were searched with the learned potential PET-MAD, and relaxed on the forces of r²SCAN+rVV10. The film is a bulk cell with no surfaces, whose plane is held at this strain from the same composition's stress-free polar phase (positive is tensile). It can stretch and shear out of that plane. The other phases are clamped to that plane, each in the lowest of the orientations that fit it best. One that wasn't found may last in an orientation that fits less well. Values in r²SCAN, PBEsol and LDA are each relaxed again in that functional, on its own lattice. Gaps are between the last filled and the first empty level on four k-points that include Γ, after a search for lower electronic states, and HSE06's are on the r²SCAN+rVV10 structures. Optical permittivities and Born charges are by perturbation theory, on k-points that our DFT code refines. The ions' harmonic response, the stiffness and the Berry phases are by finite differences on the k-point (¼, ¼, ¼).", "definitions": "Permittivities are relative and at fixed strain, stiffnesses are at fixed field, and piezoelectric constants are the proper ones. All are those of one domain, with no part from moving walls, hopping defects or a change of phase. Axes 1, 2 and 3 are x, y and z, which lie along or near each cell's a, b and c. In the polar phase a is the long axis, and c points along the polarisation as counted from the fluorite structure. The tetragonal phase has a cell like the fluorite's, and its fourfold axis is that of its largest shift, which is usually a. d33f is along the normal of the film, with the plane across it clamped. A mean is a third of the trace. Stiffnesses are the slopes of the stress in the strained state, and C13 is that of σ3. The effective polar frequency is that at which one vibration with all the Born charges' strength would give the ions' part of the permittivity. The shifts are means along axis 3, for a field or a strain along it, and linearity is tested only there. Coordinations are Hoppe's effective ones.", "known_errors": ["Mean errors of r²SCAN+rVV10 against measurements at room temperature, with marks that were set beforehand: monoclinic and polar fluorites' static permittivity, 17% on 4 values (mark 25%); bulk yttria-stabilised zirconia's static permittivity, 21% on 4 values (mark 20%) and 44% on 1 change with doping, which misses; doped tetragonal and cubic films' static permittivity, 41% on 6 values (mark 25%), which misses; yttria-stabilised zirconia's optical permittivity, 9% on 1 value (mark 10%).", "For HfO2 and its alloys alone, the sizes were off by these amounts: static permittivity −31 to +145% (8 values).", "For ZrO2 and its alloys alone, the sizes were off by these amounts: static permittivity −11 to +27% (6 values); optical permittivity +9% (1 value).", "Laboratories differ by up to about half on these permittivities. Stiffnesses, piezoelectric constants, strained films and uncompensated vacancies weren't checked against measurements.", "Against denser k-meshes, in one or two doped cells, the semilocal permittivities, stiffnesses and e33 moved by 0.2% at most, and the shears' e by under 2%, but the one k-point splits tetragonal HfO2's two equal principal values by up to 6%.", "In 16 polar cells VASP, along our DFT code's patterns of shifts, differed on average by 2.9% in the ions' part of ε33, 3.7% in e33 and 0.6% in C33.", "In 3 doped hafnias, the standard deviation between two or three quasi-random arrangements was 0 to 2% in the monoclinic phase's mean static permittivity, 1 to 5% in the polar one's, 18 to 39% in the tetragonal one's and 7 to 43% in e33.", "In 5 doped zirconias, the standard deviation between two or three quasi-random arrangements was 0 to 1% in the monoclinic phase's mean static permittivity, 1 to 10% in the polar one's, 2 to 7% in the tetragonal one's and 3 to 32% in e33."], "doubts": ["Some of these results are doubtful; see the notes after them."], "phases": {"polar orthorhombic (Pca2₁)": {"mean_static_permittivity": {"r²SCAN+rVV10": 20.9, "r²SCAN": 21.6, "PBEsol": 22.3, "LDA": 21.1}, "static_permittivity_normal_to_the_film": {"r²SCAN+rVV10": 21.0, "r²SCAN": 21.7, "PBEsol": 22.3, "LDA": 21.2}, "static_permittivity_11_22_33": {"r²SCAN+rVV10": [18.7, 22.8, 21.3], "r²SCAN": [19.2, 23.7, 22.0], "PBEsol": [19.9, 24.7, 22.2], "LDA": [19.0, 23.5, 20.8]}, "mean_optical_permittivity": {"r²SCAN+rVV10": 4.73, "r²SCAN": 4.71, "PBEsol": 5.14, "LDA": 5.16}, "e33_C_per_m2": {"r²SCAN+rVV10": -1.4, "r²SCAN": -1.28, "PBEsol": -1.34, "LDA": -1.47}, "e31_C_per_m2": {"r²SCAN+rVV10": -1.56, "r²SCAN": -1.81, "PBEsol": -1.53, "LDA": -1.27}, "e32_C_per_m2": {"r²SCAN+rVV10": -1.44, "r²SCAN": -1.45, "PBEsol": -1.4, "LDA": -1.36}, "e15_C_per_m2": {"r²SCAN+rVV10": -0.23, "r²SCAN": -0.29, "PBEsol": -0.23, "LDA": -0.16}, "e24_C_per_m2": {"r²SCAN+rVV10": 0.64, "r²SCAN": 0.63, "PBEsol": 0.68, "LDA": 0.71}, "d33f_pm_per_V": {"r²SCAN+rVV10": -1.78, "r²SCAN": -1.98, "PBEsol": -1.74, "LDA": -1.45}, "C11_C22_C33_GPa": {"r²SCAN+rVV10": [414, 420, 408], "r²SCAN": [392, 419, 411], "PBEsol": [395, 400, 390], "LDA": [434, 420, 404]}, "C23_C13_C12_GPa": {"r²SCAN+rVV10": [135, 121, 160], "r²SCAN": [134, 112, 149], "PBEsol": [132, 120, 155], "LDA": [141, 136, 174]}, "C44_C55_C66_GPa": {"r²SCAN+rVV10": [99, 100, 143], "r²SCAN": [98, 94, 138], "PBEsol": [92, 93, 135], "LDA": [97, 103, 145]}, "gap_eV": {"r²SCAN+rVV10": 4.98, "r²SCAN": 4.98, "PBEsol": 4.38, "LDA": 4.37, "HSE06": 6.15}, "lattice_constants_A": {"r²SCAN+rVV10": [5.231, 5.018, 5.043], "r²SCAN": [5.247, 5.03, 5.059], "PBEsol": [5.229, 5.018, 5.041], "LDA": [5.183, 4.977, 4.997]}, "what_explains_them_in_r²SCAN+rVV10": {"volume_per_cation_site_A3": 33.1, "density_g_per_cm3": 10.56, "by_element": {"Hf": {"coordination": 6.8, "bond_A": 2.132, "bader_charge_e": 2.73, "mean_born_charge_e": 5.2, "shift_against_O_pm_per_MV_per_cm": 0.66, "shift_against_O_pm_per_percent_of_strain": -1.02}, "O": {"coordination": 3.4, "bond_A": 2.131, "bader_charge_e": -1.37, "mean_born_charge_e": -2.6}}, "mean_stress_in_the_plane_GPa": 0.0, "anions'_mean_polar_shift_A": 0.287, "effective_polar_frequency_per_cm": 312, "ions'_part_of_the_permittivity_33": {"linear": 16.6, "between fields of ±1 MV/cm": 16.6}, "with_the_ions_clamped": {"e33_C_per_m2": 0.62, "C33_GPa": 455}, "ions'_part_of_e33_C_per_m2": {"linear": -2.02, "between strains of ±0.5%": -2.03}}}, "tetragonal (P4₂/nmc)": {"orientation": "It has its fourfold axis at about 55° to the film's normal.", "mean_static_permittivity": {"r²SCAN+rVV10": 82.9, "r²SCAN": 129.8, "PBEsol": 87.6, "LDA": 57.6}, "static_permittivity_normal_to_the_film": {"r²SCAN+rVV10": 99.1, "r²SCAN": 168.5, "PBEsol": 103.1, "LDA": 62.5}, "static_permittivity's_principal_values": {"r²SCAN+rVV10": [16.7, 89.8, 142.0], "r²SCAN": [16.7, 126.6, 245.9], "PBEsol": [17.9, 96.1, 148.7], "LDA": [18.0, 66.8, 87.9]}, "mean_optical_permittivity": {"r²SCAN+rVV10": 4.76, "r²SCAN": 4.74, "PBEsol": 5.18, "LDA": 5.22}, "gap_eV": {"r²SCAN+rVV10": 5.21, "r²SCAN": 5.25, "PBEsol": 4.57, "LDA": 4.48, "HSE06": 6.35}, "lattice_constants_A": {"r²SCAN+rVV10": [5.184, 5.043, 5.045], "r²SCAN": [5.206, 5.055, 5.056], "PBEsol": [5.175, 5.042, 5.043], "LDA": [5.115, 5.001, 5.003]}, "share_of_Hf_and_Zr_with_eight_bonds_of_those_that_vacancies_allow": {"r²SCAN+rVV10": 1.0, "r²SCAN": 1.0, "PBEsol": 1.0, "LDA": 1.0}, "what_explains_them_in_r²SCAN+rVV10": {"angles_deg": [89.7, 90.5, 90.3], "volume_per_cation_site_A3": 32.97, "density_g_per_cm3": 10.601, "by_element": {"Hf": {"coordination": 6.6, "bond_A": 2.138, "bader_charge_e": 2.74, "mean_born_charge_e": 5.27, "shift_against_O_pm_per_MV_per_cm": 4.38}, "O": {"coordination": 3.3, "bond_A": 2.138, "bader_charge_e": -1.37, "mean_born_charge_e": -2.64}}, "mean_stress_in_the_plane_GPa": 0.0, "anions'_mean_tetragonal_shift_along_a_b_c_A": [0.27, 0.0, 0.0], "effective_polar_frequency_per_cm": 143, "ions'_part_of_the_permittivity_33": {"linear": 111.7, "between fields of ±1 MV/cm": 107.7}}}, "monoclinic (P2₁/c)": {"orientation": "It has its long axis (when stress-free) at about 55° to the film's normal, its twofold axis at about 55° to the film's normal and the normal within its acute angle.", "mean_static_permittivity": {"r²SCAN+rVV10": 24.3, "r²SCAN": 25.4, "PBEsol": 24.4, "LDA": 22.4}, "static_permittivity_normal_to_the_film": {"r²SCAN+rVV10": 20.1, "r²SCAN": 20.7, "PBEsol": 20.8, "LDA": 19.6}, "static_permittivity's_principal_values": {"r²SCAN+rVV10": [15.0, 22.2, 35.6], "r²SCAN": [15.3, 23.2, 37.8], "PBEsol": [15.8, 22.8, 34.7], "LDA": [15.2, 21.3, 30.6]}, "mean_optical_permittivity": {"r²SCAN+rVV10": 4.55, "r²SCAN": 4.53, "PBEsol": 4.93, "LDA": 4.96}, "gap_eV": {"r²SCAN+rVV10": 5.16, "r²SCAN": 5.14, "PBEsol": 4.5, "LDA": 4.49, "HSE06": 6.3}, "lattice_constants_A": {"r²SCAN+rVV10": [5.048, 5.161, 5.388], "r²SCAN": [5.06, 5.172, 5.409], "PBEsol": [5.052, 5.159, 5.387], "LDA": [5.012, 5.12, 5.333]}, "what_explains_them_in_r²SCAN+rVV10": {"angles_deg": [84.8, 88.2, 90.5], "volume_per_cation_site_A3": 34.93, "density_g_per_cm3": 10.006, "by_element": {"Hf": {"coordination": 6.2, "bond_A": 2.114, "bader_charge_e": 2.73, "mean_born_charge_e": 5.2, "shift_against_O_pm_per_MV_per_cm": 0.5}, "O": {"coordination": 3.2, "bond_A": 2.118, "bader_charge_e": -1.37, "mean_born_charge_e": -2.6}}, "mean_stress_in_the_plane_GPa": 2.8, "effective_polar_frequency_per_cm": 279, "ions'_part_of_the_permittivity_33": {"linear": 12.6, "between fields of ±1 MV/cm": 12.6}}}}, "r²SCAN+rVV10_structure_of_the_polar_phase": {"cell_A": [[10.462, 0.0, 0.0], [0.0, 10.037, 0.0], [0.0, 0.0, 10.087]], "fractional_positions": {"Hf": "0.9837 0.9912 0.0000; 0.9837 0.9912 0.5000; 0.0163 0.7588 0.7500; 0.0163 0.7588 0.2500; 0.9837 0.4912 0.0000; 0.9837 0.4912 0.5000; 0.0163 0.2588 0.7500; 0.0163 0.2588 0.2500; 0.7663 0.9912 0.7500; 0.7663 0.9912 0.2500; 0.7337 0.7587 0.0000; 0.7337 0.7587 0.5000; 0.7663 0.4912 0.7500; 0.7663 0.4912 0.2500; 0.7337 0.2587 0.0000; 0.7337 0.2587 0.5000; 0.4837 0.9912 0.0000; 0.4837 0.9912 0.5000; 0.5163 0.7588 0.7500; 0.5163 0.7588 0.2500; 0.4837 0.4912 0.0000; 0.4837 0.4912 0.5000; 0.5163 0.2588 0.7500; 0.5163 0.2588 0.2500; 0.2663 0.9912 0.7500; 0.2663 0.9912 0.2500; 0.2337 0.7587 0.0000; 0.2337 0.7587 0.5000; 0.2663 0.4912 0.7500; 0.2663 0.4912 0.2500; 0.2337 0.2587 0.0000; 0.2337 0.2587 0.5000", "O": "0.8672 0.8547 0.8749; 0.8828 0.8547 0.6249; 0.8672 0.8547 0.3749; 0.8829 0.8547 0.1249; 0.9344 0.5889 0.8183; 0.8157 0.5889 0.5682; 0.9344 0.5889 0.3183; 0.8157 0.5889 0.0682; 0.8672 0.3547 0.8749; 0.8829 0.3547 0.6249; 0.8672 0.3547 0.3749; 0.8829 0.3547 0.1249; 0.9344 0.0889 0.8183; 0.8157 0.0889 0.5682; 0.9344 0.0889 0.3183; 0.8157 0.0889 0.0682; 0.6172 0.8952 0.8749; 0.6329 0.8952 0.6249; 0.6172 0.8952 0.3749; 0.6329 0.8952 0.1249; 0.6843 0.6611 0.8182; 0.5657 0.6611 0.5683; 0.6843 0.6611 0.3182; 0.5657 0.6611 0.0683; 0.6172 0.3952 0.8749; 0.6329 0.3952 0.6249; 0.6172 0.3952 0.3749; 0.6329 0.3952 0.1249; 0.6843 0.1611 0.8182; 0.5657 0.1611 0.5683; 0.6843 0.1611 0.3182; 0.5657 0.1611 0.0683; 0.3672 0.8547 0.8749; 0.3829 0.8547 0.6249; 0.3672 0.8547 0.3749; 0.3829 0.8547 0.1249; 0.4344 0.5889 0.8183; 0.3157 0.5889 0.5682; 0.4344 0.5889 0.3183; 0.3157 0.5889 0.0682; 0.3672 0.3547 0.8749; 0.3829 0.3547 0.6249; 0.3672 0.3547 0.3749; 0.3829 0.3547 0.1249; 0.4344 0.0889 0.8183; 0.3157 0.0889 0.5682; 0.4344 0.0889 0.3183; 0.3157 0.0889 0.0682; 0.1172 0.8952 0.8749; 0.1329 0.8952 0.6249; 0.1172 0.8952 0.3749; 0.1329 0.8952 0.1249; 0.1843 0.6611 0.8182; 0.0657 0.6611 0.5683; 0.1843 0.6611 0.3182; 0.0657 0.6611 0.0683; 0.1172 0.3952 0.8749; 0.1329 0.3952 0.6249; 0.1172 0.3952 0.3749; 0.1329 0.3952 0.1249; 0.1843 0.1611 0.8182; 0.0657 0.1611 0.5683; 0.1843 0.1611 0.3182; 0.0657 0.1611 0.0683"}}, "notes_on_the_results": {"doubts": ["The methods disagree widely on the tetragonal phase's mean static permittivity: from 57.6 to 129.8.", "In r²SCAN+rVV10, r²SCAN and LDA the monoclinic cell lies 25 to 27% of the way from the pure phase to the tetragonal phase, so its permittivity can be far from an undistorted one's."]}, "run_times": ["one phase's search with PET-MAD, and its r²SCAN+rVV10 relaxations in our DFT code, 3 runs (96 atoms): 83 to 106 s each on 4 vCPUs (AMD EPYC).", "one phase's r²SCAN+rVV10 relaxations in our DFT code as a clamped film, with starts and steps from PET-MAD, 3 runs (96 atoms): 91 to 322 s each on 4 vCPUs (AMD EPYC).", "r²SCAN+rVV10 relaxations and responses to fields and strains, for 3 phases, in our DFT code (96 atoms): 5,764 s on 8 vCPUs (AMD EPYC).", "the phases relaxed again in r²SCAN, in our DFT code, with steps from PET-MAD (96 atoms): 346 s on 4 vCPUs (AMD EPYC).", "r²SCAN relaxations and responses to fields and strains, for 3 phases, in our DFT code (96 atoms): 3,230 s on 8 vCPUs (AMD EPYC).", "the phases relaxed again in PBEsol, in our DFT code, with steps from PET-MAD (96 atoms): 182 s on 4 vCPUs (AMD EPYC).", "PBEsol relaxations and responses to fields and strains, for 3 phases, in our DFT code (96 atoms): 2,398 s on 8 vCPUs (AMD EPYC).", "the phases relaxed again in LDA, in our DFT code, with steps from PET-MAD (96 atoms): 226 s on 4 vCPUs (AMD EPYC).", "LDA relaxations and responses to fields and strains, for 3 phases, in our DFT code (96 atoms): 3,350 s on 8 vCPUs (AMD EPYC).", "HSE06 single points in our DFT code, with a search for lower electronic states (96 atoms): 29 s on one H200."]}